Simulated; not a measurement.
{"formula": "CsMnF3", "space_group": "Pm-3m", "property": "relaxed structure and formation energy", "method": {"name": "r²SCAN+U (U = 1.7 eV on Mn)", "program": "dft", "known_error": "On oxides and halides with a U in our tests, it missed measured formation enthalpies by 0.03 eV per atom and volumes by 1% on average. Its competing phases and elements may have used one too. Put on one zero, their energies agreed within 0.13 meV per atom in nine of ten, but about one magnetic run in fifty ended in another state."}, "notes": ["A learned potential took the relaxation's first steps, and DFT finished it. No distortion of lower symmetry was looked for, except any that an order of spins or orbitals brings, so the crystal may be unstable against one.", "The hull is built from a list of measured and predicted phases of these elements, in the same method. Most of those were relaxed by a learned potential and then loosely by DFT, which in a few left the potential's cell as it was.", "The energies of the metals with a U, and of O₂, F₂ and Cl₂, each have a shift that is fitted to measured formation enthalpies.", "In our tests on fluorides of Cr and Co, the method favoured the metal's higher valence by about 0.2 eV per metal atom, which bears on the energy above the hull.", "The formation energy is relative to bcc Cs, Mn's fitted energy and F₂'s fitted energy.", "Its gap is called direct or indirect in the zone of the magnetic cell, which is twice as large as the crystal's primitive cell and folds its bands.", "In our tests on five chlorides and bromides, the gap in r²SCAN with a U was up to 1.5 eV too narrow. We have tested no fluoride, whose gap may be several eV too narrow.", "r²SCAN+U can choose the wrong magnetic order, or give one to a crystal that really has none."], "structure": {"cell": {"a": 4.333}, "sites": [["Cs", "1a", 0, 0, 0], ["Mn", "1b", 0.5, 0.5, 0.5], ["F", "3c", 0, 0.5, 0.5]], "relaxed_in": "r²SCAN+U (U = 1.7 eV on Mn)", "before_relaxation": {"source": "a calculated one from the Materials Cloud three-dimensional crystals database, as copied in the data set Massive Atomic Diversity", "space_group": "Pm-3m", "cell": {"a": 4.298}, "sites": [["Cs", "1a", 0, 0, 0], ["Mn", "1b", 0.5, 0.5, 0.5], ["F", "3c", 0, 0.5, 0.5]]}}, "values": {"formation_energy_eV_per_atom": -3.02, "energy_above_hull_meV_per_atom": 0, "band_gap_eV": 5.06, "gap_is_direct": false, "least_direct_gap_eV": 5.13, "density_g_per_cm3": 5.0, "volume_Å3_per_atom": 16.27, "magnetic_order": "antiferromagnetic", "kind_of_order_is_decided_in_this_method": true, "net_moment_μB_per_formula_unit": 0.0, "dimensions_of_bonding": 3, "is_polar": false, "nearest_neighbours_Å": {"Mn–F": 2.17, "Cs–F": 3.06}, "neighbours": {"Cs": "12 F at 3.06 Å [CsF₁₂ cuboctahedron]", "Mn": "6 F at 2.17 Å [MnF₆ octahedron]", "F": "2 Mn at 2.17 Å (180° apart) and 4 Cs at 3.06 Å"}, "shortest_distances_of_other_pairs_Å": {"Cs–Mn": 3.75}, "lowest_mixture_of_other_formulas": [{"formula": "Cs4Mn3F10", "space_group": "I4/mmm", "share_of_atoms": 0.85, "formation_energy_eV_per_atom": -3.014, "structure_is_from": "Alexandria"}, {"formula": "MnF2", "space_group": "P4_2/mnm", "share_of_atoms": 0.15, "formation_energy_eV_per_atom": -2.953, "structure_is_from": "the Materials Project"}], "energy_above_that_mixture_meV_per_atom": -15}, "notes_on_the_results": {"notes": ["Through its 6 F, Mn shares corners with 6 Mn (Mn–F–Mn 180°). That count leaves out Cs.", "Another structure of this formula, one from the Materials Project in space group P6_3/mmc, lies 2 meV per atom below the crystal, which counts as a tie, and its volume is about 4% larger.", "The relaxed crystal is itself among the listed phases, one built by analogy.", "Occupations of the d shells' natural orbitals, out of 1 for each spin, with U = 1.7 eV on Mn: Mn, majority 1.00 × 3, 0.99 × 2 and minority 0.07 × 2, 0.02 × 3."]}, "run_times": {"relaxation_and_ground_state": ["r²SCAN+U single point, 9 runs (spin-polarised): from 5 s (5 atoms, 108 k-points) to 7 s (5 atoms, 432 k-points) on 4 vCPUs (AMD EPYC), summing to 56 s.", "r²SCAN+U relaxation (5 atoms, 108 k-points, spin-polarised, 5 steps): 8 s on 4 vCPUs (AMD EPYC).", "r²SCAN+U single point with band energies, 2 runs (10 atoms, 6×6×6 k-mesh, spin-polarised): 10 s (bands at 12 k-points) and 12 s (bands at 32 k-points) on 4 vCPUs (AMD EPYC).", "Together these used 5.7 vCPU-minutes."]}}